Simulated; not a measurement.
{"formula": "Ni5Pt7", "space_group": "Pmmm", "property": "plasma frequency and Fermi velocity", "method": {"name": "r²SCAN", "program": "The DFT code and BoltzTraP2 26.3.1", "known_error": "In our tests on 28 metals, its plasma frequencies missed the measured ones by 13% in the median and were mostly too high, most of all in the magnets Fe and FeSn, at 1.7 and 2.6 times the measured."}, "notes": ["BoltzTraP2 interpolated the bands from 565 irreducible k-points. The sums over the Fermi surface are at 300 K, without spin–orbit coupling. The plasma frequency is Drude's, unscreened. All electrons are taken to have one mean free path λ, which isn't calculated. Correlations that make electrons heavier are left out.", "These are the figures of the magnetic order that is given, and can change much with that order.", "The remaining notes are on the crystal's structure and ground state.", "r²SCAN can give a metal moments that are too large, or that the real one lacks, and can choose the wrong order."], "structure": {"cell": {"a": 2.713, "b": 7.573, "c": 8}, "sites": [["Ni", "1a", 0, 0, 0], ["Ni", "2p", 0.5, 0.2592, 0.5], ["Ni", "2r", 0, 0.5, 0.3511], ["Pt", "1e", 0, 0.5, 0], ["Pt", "2q", 0, 0, 0.3355], ["Pt", "4v", 0.5, 0.2555, 0.1761]], "relaxed_in": "r²SCAN", "starting_structure": "a calculated one from the Alexandria database"}, "values": {"plasma_frequency_eV": 5.09, "rms_fermi_velocity_1e5_m_per_s": 3.68, "resistivity_times_mean_free_path_1e-16_ohm_m2": 8.3, "lowest_plasma_frequency_eV": 4.09, "highest_plasma_frequency_eV": 6.3, "resistivity_times_mean_free_path_along_best_axis_1e-16_ohm_m2": 5.66, "resistivity_times_mean_free_path_along_worst_axis_1e-16_ohm_m2": 12.2, "spin_polarisation_of_current_percent": 26}, "ground_state": {"method": "r²SCAN", "program": "dft", "energy_above_hull_meV_per_atom": 78, "magnetic_order": "ferromagnetic"}, "notes_on_the_results": {"notes": ["The plasma frequency is 6.30 eV along a, 4.63 along c and 4.09 along b, with a root mean square of 5.09.", "The resistivity times λ is 5.66 × 10⁻¹⁶ Ω m² along a, 9.75 along c and 12.2 along b, with a harmonic mean of 8.30.", "The mean plasma frequency is 4.04 eV for the majority spin and 3.10 eV for the minority spin, which add in squares. In these sums the two spins have 0.30 and 0.71 states per eV and atom, with root-mean-square velocities of 5.38 and 2.66 × 10⁵ m/s. With one relaxation time, the current's spin polarisation is 26%, in favour of the majority spin.", "The remaining notes are on the crystal's structure and ground state.", "Another structure of this formula, one from Alexandria in space group C2/m, lies 32 meV per atom below the crystal."]}, "run_times": {"this_property": ["r²SCAN single point with band energies, 6 runs (12 atoms, 550 k-points, spin-polarised): from 57 s (bands at 90 k-points) to 1.9 min (bands at 320 k-points) on 16 vCPUs (Intel Xeon), summing to 7.7 min.", "BoltzTraP2, band interpolation and Boltzmann transport, 3 runs (12 atoms): from 19 s (36 bands, 90 irreducible k-points) to 23 s (36 bands, 565 irreducible k-points) on 4 vCPUs (AMD EPYC), summing to 61 s.", "Together these used 2.1 vCPU-hours."]}}